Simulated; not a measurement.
{"formula": "Nb6Ni16Si7", "space_group": "Fm-3m", "property": "electric field gradients and quadrupole couplings", "method": {"name": "r²SCAN", "program": "our DFT code", "known_error": "In our tests on 74 crystals, 83 quadrupole couplings of various elements lay typically 10% from the measured ones, and within 25% four times in five, though small ones can be far off."}, "notes": ["The gradients are for atoms at rest. Vzz is the tensor's principal value of largest size. A coupling is the size of eQVzz/h, for the isotope's tabulated quadrupole moment Q (Stone, IAEA, INDC(NDS)-0833, 2021). A site's number counts its element's sites in the structure's order."], "caution": "Some of these results are doubtful; see the notes after them.", "values": {"sites": {"Nb": {"Vzz_1e21_V_per_m2": 5.14, "asymmetry": 0.0, "Vzz_axis": "along ⟨100⟩", "isotope": "93Nb", "quadrupole_coupling_size_MHz": 39.8, "highest_NQR_line_MHz": 6.63}, "Ni1": {"Vzz_1e21_V_per_m2": -2.82, "asymmetry": 0.0, "isotope": "61Ni", "quadrupole_coupling_size_MHz": 11.1, "highest_NQR_line_MHz": 5.53}, "Ni2": {"Vzz_1e21_V_per_m2": 1.37, "asymmetry": 0.0, "isotope": "61Ni", "quadrupole_coupling_size_MHz": 5.38, "highest_NQR_line_MHz": 2.69}, "Si1": {"Vzz_1e21_V_per_m2": 0.0}, "Si2": {"Vzz_1e21_V_per_m2": 2.06, "asymmetry": 0.98}}}, "structure": {"cell": {"a": 11.171}, "sites": [["Nb", "24e", 0.2953, 0, 0], ["Ni", "32f", 0.1167, 0.1167, 0.1167], ["Ni", "32f", 0.3317, 0.3317, 0.3317], ["Si", "4a", 0, 0, 0], ["Si", "24d", 0, 0.25, 0.25]], "relaxed_in": "r²SCAN", "starting_structure": "a calculated one from the Materials Project"}, "ground_state": {"method": "r²SCAN", "program": "our DFT code", "energy_above_hull_meV_per_atom": 0, "magnetic_order": "none"}, "notes_on_the_results": {"notes": ["Among the atoms of Nb, Vzz lies along 3 different directions.", "By Löwdin's projections, Nb's d orbitals hold 4.32 electrons, and dxy + dx²−y² − (dxz + dyz)/2 − dz² is +0.04, with z along the axis of Vzz. These counts move charge from anions to cations, so they compare only between sites with like neighbours, and to about 0.03 electron. A positive imbalance makes Vzz more positive, but uneven p orbitals, which aren't counted, often outweigh it.", "The gradient at Ni1 and Ni2 is less sure than the known error says. In our repeats of gradients over 0.3 × 10²¹ V/m² that passed our other checks, our DFT code's and VASP's sizes differed by over a quarter at 17 of 48 sites of Ni and 12 of 44 of Ir, against 4% of all others.", "At Ni1, Ni2 and Si2, a coarser mesh of k-points may change the gradient by up to a quarter, or by 0.04 × 10²¹ V/m² where it is small.", "Where the asymmetry is near 1, Vzz's sign and axis say little."]}, "run_times": {"this_property": ["Our DFT code, r²SCAN single point with electric field gradients (29 atoms, 7×7×7 k-mesh): 19 s on 16 vCPUs (AMD EPYC).", "Our DFT code, r²SCAN single point with electric field gradients (29 atoms, 6×6×6 k-mesh): 40 s on 4 vCPUs (AMD EPYC).", "Our DFT code, r²SCAN single point (29 atoms, 7×7×7 k-mesh): 22 s on 16 vCPUs (AMD EPYC).", "Together these used 14 vCPU-minutes."]}}